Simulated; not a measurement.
{"formula": "KCa7Si3O12F3", "space_group": "P31c", "property": "orbital make-up of the electronic states", "method": {"name": "r²SCAN, with Löwdin's projections of the states", "program": "our DFT code", "known_error": "In our tests on 61 crystals, our DFT code and VASP agreed within 0.05 eV on a centre and 1 point on a share nine times in ten, but another choice of orbitals often changes a share by 10 to 60% of itself, and typically moves a centre by 0.1 eV, or by 0.3 for an early metal's d and 0.7 for a metal's p."}, "notes": ["Our DFT code projects the states on free atoms' orbitals, made orthogonal by Löwdin's method, and our own script averages over energy, so counts and shares are approximate.", "A shell's centre is the mean energy of the middle 80% of its filled states, over all its element's atoms, and its marks are the means around their 10% and 90% points. Its count includes its share of the bonds, so a formally empty shell has one too.", "What a shell has below the lowest energy that is counted, as in the 2s bands of N, O and F, is left out, so its count can be short.", "Energies are from the valence-band top, and states are counted down to −12 eV, or −17 for K 3p. A shell may have gaps between its marks, so its centre is a mean and needn't be a level. Weight in a distant band can pull a mark far out, and the centre too.", "The shares of the highest filled and the lowest empty state are means over any states that are degenerate with them. Those within 0.3 eV can differ, since a flatter band nearby can outweigh that state.", "The empty d shell of Ca is projected on for the shares, and not for the counts.", "The d shell of Ca is wide enough to take in part of the neighbours' states, so its weight in the filled states can be too high.", "The remaining notes are on the crystal's structure and ground state.", "The gap in r²SCAN is typically 20 to 30% too narrow, by our tests."], "caution": "Some of these results are doubtful; see the notes after them.", "structure": {"cell": {"a": 10.794, "c": 6.606}, "sites": [["K", "2b", "1/3", "2/3", -0.0007], ["Ca", "2a", 0, 0, 0.036], ["Ca", "6c", 0.0616, 0.5179, 0.6381], ["Ca", "6c", 0.1754, 0.8046, 0.316], ["Si", "6c", 0.1529, 0.8158, 0.8391], ["O", "6c", 0.0321, 0.8587, 0.7796], ["O", "6c", 0.0557, 0.3419, 0.9635], ["O", "6c", 0.0738, 0.6704, 0.9761], ["O", "6c", 0.2173, 0.7699, 0.6475], ["F", "6c", 0.1524, 0.5638, 0.3077]], "relaxed_in": "r²SCAN", "starting_structure": "a measured one from the Crystallography Open Database"}, "values": {"filled_shells": {"K 3p": {"electrons_per_atom": 6.0, "centre_eV": -11.74, "lower_mark_eV": -11.8, "upper_mark_eV": -11.7}, "Si 3p": {"electrons_per_atom": 0.9, "centre_eV": -3.29, "lower_mark_eV": -3.9, "upper_mark_eV": -2.3}, "O 2p": {"electrons_per_atom": 5.3, "centre_eV": -1.74, "lower_mark_eV": -4.1, "upper_mark_eV": -0.2}, "F 2p": {"electrons_per_atom": 5.8, "centre_eV": -3.35, "lower_mark_eV": -3.9, "upper_mark_eV": -2.5}}, "shares_within_0.3_eV_of_the_valence_band_top_percent": {"O 2p": 94, "Ca 3d": 4, "F 2p": 1, "the rest": 2}, "shares_within_0.3_eV_of_the_conduction_band_bottom_percent": {"Ca 3d": 32, "Si 3p": 4, "O 2p": 3, "the rest": 61}, "shares_of_the_highest_filled_state_percent": {"O 2p": 96, "Ca 3d": 2, "the rest": 2}, "shares_of_the_lowest_empty_state_percent": {"Ca 3d": 27, "Si 3p": 3, "O 2p": 1, "the rest": 68}}, "ground_state": {"method": "r²SCAN", "program": "our DFT code", "energy_above_hull_meV_per_atom": 0, "magnetic_order": "none"}, "notes_on_the_results": {"notes": ["The highest energy at which K 3p holds most of the states is −11.72 eV, and the next band begins 6.35 eV above that.", "The rest of the states lies in shells that aren't named, such as most elements' outer s, or in no orbital, as between the atoms. At the conduction-band bottom it is so large that the named shells are a poor description. Most metals' empty p shells aren't projected on, so their neighbours' counts and shares take in part of that weight."]}, "run_times": {"this_property": ["Our DFT code, r²SCAN single point with density of states, 2 runs (52 atoms, 36 k-points, 324-point k-mesh for the density of states): 2.2 to 2.5 min each on 16 vCPUs (AMD EPYC).", "Of these, the runs added for the analysis of the shells (methods run: r²SCAN) used 35 vCPU-minutes.", "Of these, the runs added for the analysis of the band edges (methods run: r²SCAN) used 40 vCPU-minutes.", "A calculation may also rest on runs that weren't added for it."]}}